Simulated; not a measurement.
{"material": "amorphous Nb₀.₉Sc₀.₁O₂.₄ on 4H-SiC", "family": "amorphous insulators on GaN and silicon carbide", "design": {"channel": "4H-SiC", "host": "Nb", "guest": "Sc", "share": 0.1, "nitrogen": 0}, "what": "one periodic stack of amorphous Nb₀.₉Sc₀.₁O₂.₄ and 4H-SiC(0001), with two interfaces", "formula": "Nb25Sc3C120H24O79Si120", "method": "Quenched from the melt with the learned potential PET-MAD, and partly relaxed in r²SCAN with the channel's inner planes held. The barriers use this stack's line-up, HSE06 edges for the channel, and dielectric-dependent PBE0 edges for the vibrating glass. The channel is two mirrored halves, whose backs are capped with hydrogen and face each other across a gap.", "check_against_measurements": {"summary": "Barriers for holes were compared with 18 photoemission values from three groups, mostly of simple oxides on GaN. A change of insulator within one group's values was 0.63 eV off, against 1.03 eV for predicting no change, but among the metal oxides alone it was hardly better than predicting no change. Barriers for electrons failed the same check (1.6 eV off, no better than no change), and oxynitrides, the interface's own dipole and the other properties are unchecked.", "properties": {"barrier for holes": {"bar": "missed, with an error in a change of 0.63 eV, where 0.5 was allowed and predicting no change gives 1.03", "least_change_taken_as_resolved": "0.65 eV"}}, "failed": {"barrier for electrons": "an error in a change of 1.63 eV, against a bar of 0.50 and 1.60 for predicting no change"}}, "known_limit": "Against 12 measured cases on GaN and SiC, ten of this method's conduction edges were within about 0.8 eV, as often high as low. MgO's was about 3 eV too low, and that of an oxide of Al and Ti 1.5 eV too high. So a change in the barrier for electrons between insulators was no better than predicting none.", "caveats": ["By our own rule, a cell is partly crystallised if its cations' strongest Bragg peak is over half a perfect crystal's. Glassy ones have 0.15 to 0.4 of it, and some lie between.", "The hybrid's gaps of these glasses can miss those of real films by about 2 eV either way. Silica's is 9.9 eV against a measured 8.9 (Afanas'ev and Stesmans, 2000), and MgO's barriers on GaN are 2.3 eV for holes and 0.1 for electrons, against a measured 1.2 and 2.8 (Supardan and colleagues, 2019)."], "quench_ps": 13.8, "partly_crystallised": false, "strongest_bragg_peak_of_the_cations": 0.262, "barriers_ev": {"electrons": -0.34, "holes": 2.631}, "r2scan_gap_at_one_k_point_ev": 1.723, "largest_force_left_ev_angstrom": 0.056, "structure_from_learned_potential": {"lattice_angstrom": [[9.228, 5.328, 0.0], [-9.228, 5.328, 0.0], [0.0, 0.0, 47.107]], "sites_fractional": [["Si", 0.0049, 0.5068, 0.5833], ["Si", 0.1647, 0.8357, 0.5816], ["Si", 0.0022, 0.0023, 0.5803], ["Si", 0.1623, 0.3284, 0.5846], ["Si", 0.3334, 0.6755, 0.5817], ["Si", 0.3369, 0.1732, 0.5834], ["Si", 0.5009, 0.5052, 0.5808], ["Si", 0.6683, 0.8383, 0.5821], ["Si", 0.5049, 0.0047, 0.5828], ["Si", 0.6634, 0.3353, 0.5826], ["Si", 0.8326, 0.6682, 0.5792], ["Si", 0.8329, 0.176, 0.5817], ["C", 0.1668, 0.6712, 0.5679], ["C", 0.3349, 0.0035, 0.5702], ["C", 0.169, 0.1693, 0.5687], ["C", 0.3298, 0.5019, 0.5706], ["C", 0.5018, 0.8369, 0.5683], ["C", 0.5, 0.3379, 0.5679], ["C", 0.6663, 0.6711, 0.5679], ["C", 0.8351, 0.006, 0.5688], ["C", 0.6656, 0.1713, 0.5679], ["C", 0.8343, 0.5, 0.5692], ["C", 0.0002, 0.8355, 0.567], ["C", 0.0031, 0.3389, 0.5695], ["Si", 0.1665, 0.6673, 0.5283], ["Si", 0.3338, 0.0008, 0.5292], ["Si", 0.1675, 0.1676, 0.5287], ["Si", 0.3318, 0.4997, 0.5292], ["Si", 0.5003, 0.8341, 0.5285], ["Si", 0.4998, 0.3337, 0.5284], ["Si", 0.6663, 0.6675, 0.528], ["Si", 0.8334, 0.0011, 0.5286], ["Si", 0.6662, 0.1675, 0.5284], ["Si", 0.8336, 0.4992, 0.5287], ["Si", 0.0005, 0.8338, 0.5277], ["Si", 0.0009, 0.3345, 0.529], ["C", 0.1667, 0.5, 0.5151], ["C", 0.3333, 0.8333, 0.5151], ["C", 0.1667, 1.0, 0.5151], ["C", 0.3333, 0.3333, 0.5151], ["C", 0.5, 0.6667, 0.5151], ["C", 0.5, 0.1667, 0.5151], ["C", 0.6667, 0.5, 0.5151], ["C", 0.8333, 0.8333, 0.5151], ["C", 0.6667, 1.0, 0.5151], ["C", 0.8333, 0.3333, 0.5151], ["C", 0.0, 0.6667, 0.5151], ["C", 0.0, 0.1667, 0.5151], ["Si", 0.1667, 0.5, 0.4748], ["Si", 0.3333, 0.8333, 0.4748], ["Si", 0.1667, 1.0, 0.4748], ["Si", 0.3333, 0.3333, 0.4748], ["Si", 0.5, 0.6667, 0.4748], ["Si", 0.5, 0.1667, 0.4748], ["Si", 0.6667, 0.5, 0.4748], ["Si", 0.8333, 0.8333, 0.4748], ["Si", 0.6667, 1.0, 0.4748], ["Si", 0.8333, 0.3333, 0.4748], ["Si", 0.0, 0.6667, 0.4748], ["Si", 0.0, 0.1667, 0.4748], ["C", 0.1667, 0.6667, 0.4615], ["C", 0.3333, 0.0, 0.4615], ["C", 0.1667, 0.1667, 0.4615], ["C", 0.3333, 0.5, 0.4615], ["C", 0.5, 0.8333, 0.4615], ["C", 0.5, 0.3333, 0.4615], ["C", 0.6667, 0.6667, 0.4615], ["C", 0.8333, 0.0, 0.4615], ["C", 0.6667, 0.1667, 0.4615], ["C", 0.8333, 0.5, 0.4615], ["C", 0.0, 0.8333, 0.4615], ["C", 0.0, 0.3333, 0.4615], ["Si", 0.1667, 0.6667, 0.4214], ["Si", 0.3333, 0.0, 0.4214], ["Si", 0.1667, 0.1667, 0.4214], ["Si", 0.3333, 0.5, 0.4214], ["Si", 0.5, 0.8333, 0.4214], ["Si", 0.5, 0.3333, 0.4214], ["Si", 0.6667, 0.6667, 0.4214], ["Si", 0.8333, 0.0, 0.4214], ["Si", 0.6667, 0.1667, 0.4214], ["Si", 0.8333, 0.5, 0.4214], ["Si", 0.0, 0.8333, 0.4214], ["Si", 0.0, 0.3333, 0.4214], ["C", 1.0, 0.5, 0.4082], ["C", 0.1667, 0.8333, 0.4082], ["C", 0.0, 0.0, 0.4082], ["C", 0.1667, 0.3333, 0.4082], ["C", 0.3333, 0.6667, 0.4082], ["C", 0.3333, 0.1667, 0.4082], ["C", 0.5, 0.5, 0.4082], ["C", 0.6667, 0.8333, 0.4082], ["C", 0.5, 1.0, 0.4082], ["C", 0.6667, 0.3333, 0.4082], ["C", 0.8333, 0.6667, 0.4082], ["C", 0.8333, 0.1667, 0.4082], ["Si", 1.0, 0.5, 0.3679], ["Si", 0.1667, 0.8333, 0.3679], ["Si", 0.0, 0.0, 0.3679], ["Si", 0.1667, 0.3333, 0.3679], ["Si", 0.3333, 0.6667, 0.3679], ["Si", 0.3333, 0.1667, 0.3679], ["Si", 0.5, 0.5, 0.3679], ["Si", 0.6667, 0.8333, 0.3679], ["Si", 0.5, 1.0, 0.3679], ["Si", 0.6667, 0.3333, 0.3679], ["Si", 0.8333, 0.6667, 0.3679], ["Si", 0.8333, 0.1667, 0.3679], ["C", 0.1667, 0.6667, 0.3546], ["C", 0.3333, 0.0, 0.3546], ["C", 0.1667, 0.1667, 0.3546], ["C", 0.3333, 0.5, 0.3546], ["C", 0.5, 0.8333, 0.3546], ["C", 0.5, 0.3333, 0.3546], ["C", 0.6667, 0.6667, 0.3546], ["C", 0.8333, 0.0, 0.3546], ["C", 0.6667, 0.1667, 0.3546], ["C", 0.8333, 0.5, 0.3546], ["C", 0.0, 0.8333, 0.3546], ["C", 0.0, 0.3333, 0.3546], ["H", 0.1667, 0.6667, 0.3318], ["H", 0.3333, 0.0, 0.3318], ["H", 0.1667, 0.1667, 0.3318], ["H", 0.3333, 0.5, 0.3318], ["H", 0.5, 0.8333, 0.3318], ["H", 0.5, 0.3333, 0.3318], ["H", 0.6667, 0.6667, 0.3318], ["H", 0.8333, 0.0, 0.3318], ["H", 0.6667, 0.1667, 0.3318], ["H", 0.8333, 0.5, 0.3318], ["H", 0.0, 0.8333, 0.3318], ["H", 0.0, 0.3333, 0.3318], ["Si", 0.0001, 0.5014, 0.9999], ["Si", 0.1694, 0.8356, 0.9987], ["Si", 0.9976, 0.0015, 0.9993], ["Si", 0.1624, 0.335, 0.9996], ["Si", 0.3353, 0.6686, 0.0004], ["Si", 0.3326, 0.1672, 0.0001], ["Si", 0.5003, 0.5038, 0.0005], ["Si", 0.6666, 0.835, 0.0009], ["Si", 0.4965, 0.9995, 0.9999], ["Si", 0.665, 0.3372, 1.0], ["Si", 0.8325, 0.6662, 0.9996], ["Si", 0.8344, 0.1696, 1.0], ["C", 0.168, 0.6695, 0.0129], ["C", 0.3317, 0.0009, 0.0136], ["C", 0.1656, 0.1676, 0.0126], ["C", 0.3317, 0.4998, 0.0132], ["C", 0.5004, 0.8361, 0.0139], ["C", 0.4973, 0.3346, 0.0133], ["C", 0.6679, 0.6684, 0.0139], ["C", 0.8332, 0.002, 0.0135], ["C", 0.6651, 0.1681, 0.012], ["C", 0.8329, 0.5011, 0.0136], ["C", 0.0007, 0.8349, 0.0118], ["C", 0.9983, 0.3353, 0.014], ["Si", 0.167, 0.6674, 0.0531], ["Si", 0.3327, 0.9998, 0.0534], ["Si", 0.1664, 0.1668, 0.0531], ["Si", 0.3328, 0.4997, 0.0533], ["Si", 0.5, 0.834, 0.0536], ["Si", 0.4993, 0.3335, 0.0534], ["Si", 0.6671, 0.6669, 0.0536], ["Si", 0.8336, 0.0004, 0.0534], ["Si", 0.6665, 0.1669, 0.0529], ["Si", 0.8332, 0.5001, 0.0534], ["Si", 0.0002, 0.8336, 0.0528], ["Si", 0.9997, 0.3338, 0.0535], ["C", 0.1667, 0.5, 0.0667], ["C", 0.3333, 0.8333, 0.0667], ["C", 0.1667, 1.0, 0.0667], ["C", 0.3333, 0.3333, 0.0667], ["C", 0.5, 0.6667, 0.0667], ["C", 0.5, 0.1667, 0.0667], ["C", 0.6667, 0.5, 0.0667], ["C", 0.8333, 0.8333, 0.0667], ["C", 0.6667, 1.0, 0.0667], ["C", 0.8333, 0.3333, 0.0667], ["C", 0.0, 0.6667, 0.0667], ["C", 0.0, 0.1667, 0.0667], ["Si", 0.1667, 0.5, 0.1069], ["Si", 0.3333, 0.8333, 0.1069], ["Si", 0.1667, 1.0, 0.1069], ["Si", 0.3333, 0.3333, 0.1069], ["Si", 0.5, 0.6667, 0.1069], ["Si", 0.5, 0.1667, 0.1069], ["Si", 0.6667, 0.5, 0.1069], ["Si", 0.8333, 0.8333, 0.1069], ["Si", 0.6667, 1.0, 0.1069], ["Si", 0.8333, 0.3333, 0.1069], ["Si", 0.0, 0.6667, 0.1069], ["Si", 0.0, 0.1667, 0.1069], ["C", 0.1667, 0.6667, 0.1203], ["C", 0.3333, 0.0, 0.1203], ["C", 0.1667, 0.1667, 0.1203], ["C", 0.3333, 0.5, 0.1203], ["C", 0.5, 0.8333, 0.1203], ["C", 0.5, 0.3333, 0.1203], ["C", 0.6667, 0.6667, 0.1203], ["C", 0.8333, 0.0, 0.1203], ["C", 0.6667, 0.1667, 0.1203], ["C", 0.8333, 0.5, 0.1203], ["C", 0.0, 0.8333, 0.1203], ["C", 0.0, 0.3333, 0.1203], ["Si", 0.1667, 0.6667, 0.1604], ["Si", 0.3333, 0.0, 0.1604], ["Si", 0.1667, 0.1667, 0.1604], ["Si", 0.3333, 0.5, 0.1604], ["Si", 0.5, 0.8333, 0.1604], ["Si", 0.5, 0.3333, 0.1604], ["Si", 0.6667, 0.6667, 0.1604], ["Si", 0.8333, 0.0, 0.1604], ["Si", 0.6667, 0.1667, 0.1604], ["Si", 0.8333, 0.5, 0.1604], ["Si", 0.0, 0.8333, 0.1604], ["Si", 0.0, 0.3333, 0.1604], ["C", 1.0, 0.5, 0.1736], ["C", 0.1667, 0.8333, 0.1736], ["C", 0.0, 0.0, 0.1736], ["C", 0.1667, 0.3333, 0.1736], ["C", 0.3333, 0.6667, 0.1736], ["C", 0.3333, 0.1667, 0.1736], ["C", 0.5, 0.5, 0.1736], ["C", 0.6667, 0.8333, 0.1736], ["C", 0.5, 1.0, 0.1736], ["C", 0.6667, 0.3333, 0.1736], ["C", 0.8333, 0.6667, 0.1736], ["C", 0.8333, 0.1667, 0.1736], ["Si", 1.0, 0.5, 0.2138], ["Si", 0.1667, 0.8333, 0.2138], ["Si", 0.0, 0.0, 0.2138], ["Si", 0.1667, 0.3333, 0.2138], ["Si", 0.3333, 0.6667, 0.2138], ["Si", 0.3333, 0.1667, 0.2138], ["Si", 0.5, 0.5, 0.2138], ["Si", 0.6667, 0.8333, 0.2138], ["Si", 0.5, 1.0, 0.2138], ["Si", 0.6667, 0.3333, 0.2138], ["Si", 0.8333, 0.6667, 0.2138], ["Si", 0.8333, 0.1667, 0.2138], ["C", 0.1667, 0.6667, 0.2272], ["C", 0.3333, 0.0, 0.2272], ["C", 0.1667, 0.1667, 0.2272], ["C", 0.3333, 0.5, 0.2272], ["C", 0.5, 0.8333, 0.2272], ["C", 0.5, 0.3333, 0.2272], ["C", 0.6667, 0.6667, 0.2272], ["C", 0.8333, 0.0, 0.2272], ["C", 0.6667, 0.1667, 0.2272], ["C", 0.8333, 0.5, 0.2272], ["C", 0.0, 0.8333, 0.2272], ["C", 0.0, 0.3333, 0.2272], ["H", 0.1667, 0.6667, 0.2499], ["H", 0.3333, 0.0, 0.2499], ["H", 0.1667, 0.1667, 0.2499], ["H", 0.3333, 0.5, 0.2499], ["H", 0.5, 0.8333, 0.2499], ["H", 0.5, 0.3333, 0.2499], ["H", 0.6667, 0.6667, 0.2499], ["H", 0.8333, 0.0, 0.2499], ["H", 0.6667, 0.1667, 0.2499], ["H", 0.8333, 0.5, 0.2499], ["H", 0.0, 0.8333, 0.2499], ["H", 0.0, 0.3333, 0.2499], ["O", 0.9892, 0.0123, 0.964], ["O", 0.6621, 0.7121, 0.7707], ["Nb", 0.2469, 0.3691, 0.8999], ["O", 0.1057, 0.4176, 0.7948], ["O", 0.1876, 0.9919, 0.8444], ["O", 0.214, 0.2595, 0.7545], ["O", 0.473, 0.9946, 0.9653], ["O", 0.9339, 0.8122, 0.88], ["Sc", 0.9955, 0.6438, 0.9398], ["O", 0.7906, 0.7851, 0.6611], ["O", 0.1967, 0.2169, 0.8113], ["O", 0.6299, 0.859, 0.8717], ["O", 0.0742, 0.377, 0.9022], ["O", 0.9009, 0.0304, 0.7481], ["O", 0.6795, 0.515, 0.8651], ["O", 0.0955, 0.9805, 0.6654], ["O", 0.5297, 0.008, 0.6169], ["O", 0.4534, 0.2201, 0.8569], ["O", 0.242, 0.5271, 0.7239], ["O", 0.4975, 0.8413, 0.918], ["O", 0.3564, 0.6743, 0.9663], ["O", 0.2046, 0.9522, 0.9104], ["O", 0.6542, 0.3545, 0.9658], ["Sc", 0.2936, 0.6963, 0.7514], ["Nb", 0.2545, 0.2005, 0.8471], ["O", 0.2489, 0.8191, 0.6735], ["O", 0.0898, 0.7209, 0.8387], ["O", 0.6464, 0.482, 0.6693], ["O", 0.1401, 0.3246, 0.9655], ["O", 0.7074, 0.8078, 0.7168], ["Nb", 0.1032, 0.1672, 0.6526], ["O", 0.1236, 0.2692, 0.6878], ["O", 0.4927, 0.5662, 0.6972], ["Nb", 0.0389, 0.538, 0.8168], ["O", 0.7099, 0.7574, 0.8311], ["O", 0.3501, 0.1956, 0.6178], ["O", 0.4319, 0.4511, 0.8108], ["O", 0.0126, 0.9909, 0.615], ["O", 0.1449, 0.8229, 0.6167], ["Nb", 0.5078, 0.7056, 0.9396], ["O", 0.0313, 0.5302, 0.6179], ["O", 0.5143, 0.3505, 0.9131], ["O", 0.0154, 0.4168, 0.8492], ["O", 0.8051, 0.5114, 0.9176], ["O", 0.8683, 0.4829, 0.8049], ["O", 0.5739, 0.0319, 0.8451], ["Nb", 0.6094, 0.3359, 0.8794], ["O", 0.3339, 0.1532, 0.9645], ["Nb", 0.346, 0.0214, 0.9395], ["O", 0.716, 0.9697, 0.7918], ["O", 0.8812, 0.1166, 0.9081], ["O", 0.6709, 0.8487, 0.6168], ["O", 0.0774, 0.6674, 0.9004], ["O", 0.3698, 0.0002, 0.7997], ["Nb", 0.7089, 0.6646, 0.6917], ["O", 0.8324, 0.656, 0.9646], ["O", 0.8215, 0.1892, 0.6157], ["O", 0.4923, 0.0839, 0.9095], ["O", 0.6426, 0.3376, 0.6171], ["Nb", 0.9955, 0.1639, 0.9414], ["O", 0.5091, 0.5118, 0.6161], ["O", 0.1749, 0.7078, 0.7886], ["O", 0.5161, 0.522, 0.9659], ["O", 0.1775, 0.842, 0.963], ["O", 0.503, 0.8539, 0.7472], ["Nb", 0.6936, 0.0166, 0.6386], ["O", 0.0043, 0.5107, 0.9657], ["Nb", 0.9212, 0.252, 0.874], ["O", 0.8867, 0.6977, 0.7082], ["O", 0.4765, 0.7594, 0.8189], ["Nb", 0.6842, 0.8776, 0.7523], ["Nb", 0.5102, 0.3749, 0.6405], ["O", 0.6481, 0.6615, 0.9182], ["Nb", 0.0823, 0.0565, 0.7513], ["O", 0.7533, 0.2685, 0.879], ["Nb", 0.2561, 0.3886, 0.786], ["Nb", 0.6539, 0.4929, 0.9387], ["Nb", 0.1919, 0.8847, 0.8071], ["Nb", 0.109, 0.8162, 0.8778], ["O", 0.2299, 0.5549, 0.6648], ["O", 0.1624, 0.7454, 0.7273], ["O", 0.3459, 0.3285, 0.6632], ["Sc", 0.7234, 0.722, 0.8755], ["O", 0.145, 0.2959, 0.6192], ["O", 0.912, 0.0915, 0.6543], ["O", 0.3603, 0.3932, 0.8674], ["O", 0.1067, 0.1956, 0.8681], ["O", 0.1318, 0.9846, 0.7207], ["Nb", 0.68, 0.9489, 0.8312], ["Nb", 0.5506, 0.6517, 0.8053], ["O", 0.8369, 0.6797, 0.6136], ["O", 0.3252, 0.701, 0.6162], ["Nb", 0.1, 0.811, 0.6988], ["O", 0.3751, 0.5813, 0.7739], ["O", 0.8499, 0.1699, 0.9654], ["Nb", 0.1815, 0.6771, 0.6429], ["O", 0.0867, 0.9447, 0.7816], ["O", 0.3241, 0.8437, 0.8724], ["O", 0.6312, 0.0025, 0.6727], ["O", 0.0001, 0.6894, 0.6613], ["Nb", 0.2885, 0.4648, 0.6915], ["O", 0.8561, 0.1059, 0.8453], ["Nb", 0.9627, 0.82, 0.6397], ["O", 0.1806, 0.2051, 0.9222], ["O", 0.6571, 0.8279, 0.9665], ["O", 0.3628, 0.5364, 0.9193], ["Nb", 0.5061, 0.9474, 0.8829]]}, "structure_after_r2scan": {"lattice_angstrom": [[9.228, 5.328, 0.0], [-9.228, 5.328, 0.0], [0.0, 0.0, 47.107]], "sites_fractional": [["Si", 0.0041, 0.503, 0.5827], ["Si", 0.1649, 0.8327, 0.5813], ["Si", 0.0018, 0.999, 0.5802], ["Si", 0.1615, 0.3252, 0.5842], ["Si", 0.3336, 0.672, 0.5813], ["Si", 0.3361, 0.1695, 0.5826], ["Si", 0.5006, 0.5019, 0.5808], ["Si", 0.6677, 0.8351, 0.582], ["Si", 0.5045, 0.0017, 0.5824], ["Si", 0.6635, 0.3323, 0.5818], ["Si", 0.8325, 0.6665, 0.5794], ["Si", 0.8323, 0.1727, 0.5815], ["C", 0.1668, 0.6684, 0.5678], ["C", 0.3346, 0.0006, 0.57], ["C", 0.1684, 0.1664, 0.5685], ["C", 0.3298, 0.4991, 0.5707], ["C", 0.5013, 0.8341, 0.5682], ["C", 0.4996, 0.3353, 0.5677], ["C", 0.6659, 0.6682, 0.5681], ["C", 0.8349, 0.0032, 0.5689], ["C", 0.6654, 0.1686, 0.5677], ["C", 0.8343, 0.4985, 0.5692], ["C", 0.0003, 0.8329, 0.567], ["C", 0.0023, 0.3357, 0.5694], ["Si", 0.1665, 0.6669, 0.5282], ["Si", 0.3337, 0.0001, 0.529], ["Si", 0.1672, 0.167, 0.5285], ["Si", 0.3319, 0.4992, 0.5291], ["Si", 0.5003, 0.8336, 0.5284], ["Si", 0.4997, 0.3333, 0.5282], ["Si", 0.6661, 0.667, 0.5281], ["Si", 0.8334, 0.0006, 0.5286], ["Si", 0.6661, 0.167, 0.5283], ["Si", 0.8336, 0.499, 0.5286], ["Si", 0.0004, 0.8334, 0.5276], ["Si", 0.0007, 0.3339, 0.5289], ["C", 0.1667, 0.5, 0.5151], ["C", 0.3333, 0.8333, 0.5151], ["C", 0.1667, 1.0, 0.5151], ["C", 0.3333, 0.3333, 0.5151], ["C", 0.5, 0.6667, 0.5151], ["C", 0.5, 0.1667, 0.5151], ["C", 0.6667, 0.5, 0.5151], ["C", 0.8333, 0.8333, 0.5151], ["C", 0.6667, 1.0, 0.5151], ["C", 0.8333, 0.3333, 0.5151], ["C", 0.0, 0.6667, 0.5151], ["C", 0.0, 0.1667, 0.5151], ["Si", 0.1667, 0.5, 0.4748], ["Si", 0.3333, 0.8333, 0.4748], ["Si", 0.1667, 1.0, 0.4748], ["Si", 0.3333, 0.3333, 0.4748], ["Si", 0.5, 0.6667, 0.4748], ["Si", 0.5, 0.1667, 0.4748], ["Si", 0.6667, 0.5, 0.4748], ["Si", 0.8333, 0.8333, 0.4748], ["Si", 0.6667, 1.0, 0.4748], ["Si", 0.8333, 0.3333, 0.4748], ["Si", 0.0, 0.6667, 0.4748], ["Si", 0.0, 0.1667, 0.4748], ["C", 0.1667, 0.6667, 0.4615], ["C", 0.3333, 0.0, 0.4615], ["C", 0.1667, 0.1667, 0.4615], ["C", 0.3333, 0.5, 0.4615], ["C", 0.5, 0.8333, 0.4615], ["C", 0.5, 0.3333, 0.4615], ["C", 0.6667, 0.6667, 0.4615], ["C", 0.8333, 0.0, 0.4615], ["C", 0.6667, 0.1667, 0.4615], ["C", 0.8333, 0.5, 0.4615], ["C", 0.0, 0.8333, 0.4615], ["C", 0.0, 0.3333, 0.4615], ["Si", 0.1667, 0.6667, 0.4214], ["Si", 0.3333, 0.0, 0.4214], ["Si", 0.1667, 0.1667, 0.4214], ["Si", 0.3333, 0.5, 0.4214], ["Si", 0.5, 0.8333, 0.4214], ["Si", 0.5, 0.3333, 0.4214], ["Si", 0.6667, 0.6667, 0.4214], ["Si", 0.8333, 0.0, 0.4214], ["Si", 0.6667, 0.1667, 0.4214], ["Si", 0.8333, 0.5, 0.4214], ["Si", 0.0, 0.8333, 0.4214], ["Si", 0.0, 0.3333, 0.4214], ["C", 1.0, 0.5, 0.4082], ["C", 0.1667, 0.8333, 0.4082], ["C", 0.0, 0.0, 0.4082], ["C", 0.1667, 0.3333, 0.4082], ["C", 0.3333, 0.6667, 0.4082], ["C", 0.3333, 0.1667, 0.4082], ["C", 0.5, 0.5, 0.4082], ["C", 0.6667, 0.8333, 0.4082], ["C", 0.5, 1.0, 0.4082], ["C", 0.6667, 0.3333, 0.4082], ["C", 0.8333, 0.6667, 0.4082], ["C", 0.8333, 0.1667, 0.4082], ["Si", 1.0, 0.5, 0.3679], ["Si", 0.1667, 0.8333, 0.3679], ["Si", 0.0, 0.0, 0.3679], ["Si", 0.1667, 0.3333, 0.3679], ["Si", 0.3333, 0.6667, 0.3679], ["Si", 0.3333, 0.1667, 0.3679], ["Si", 0.5, 0.5, 0.3679], ["Si", 0.6667, 0.8333, 0.3679], ["Si", 0.5, 1.0, 0.3679], ["Si", 0.6667, 0.3333, 0.3679], ["Si", 0.8333, 0.6667, 0.3679], ["Si", 0.8333, 0.1667, 0.3679], ["C", 0.1667, 0.6667, 0.3546], ["C", 0.3333, 0.0, 0.3546], ["C", 0.1667, 0.1667, 0.3546], ["C", 0.3333, 0.5, 0.3546], ["C", 0.5, 0.8333, 0.3546], ["C", 0.5, 0.3333, 0.3546], ["C", 0.6667, 0.6667, 0.3546], ["C", 0.8333, 0.0, 0.3546], ["C", 0.6667, 0.1667, 0.3546], ["C", 0.8333, 0.5, 0.3546], ["C", 0.0, 0.8333, 0.3546], ["C", 0.0, 0.3333, 0.3546], ["H", 0.1667, 0.6667, 0.3318], ["H", 0.3333, 0.0, 0.3318], ["H", 0.1667, 0.1667, 0.3318], ["H", 0.3333, 0.5, 0.3318], ["H", 0.5, 0.8333, 0.3318], ["H", 0.5, 0.3333, 0.3318], ["H", 0.6667, 0.6667, 0.3318], ["H", 0.8333, 0.0, 0.3318], ["H", 0.6667, 0.1667, 0.3318], ["H", 0.8333, 0.5, 0.3318], ["H", 0.0, 0.8333, 0.3318], ["H", 0.0, 0.3333, 0.3318], ["Si", 0.9998, 0.4983, 0.0003], ["Si", 0.1691, 0.8327, 0.9994], ["Si", 0.9984, 0.9993, 0.9995], ["Si", 0.1626, 0.3316, 0.9997], ["Si", 0.3347, 0.6647, 0.0005], ["Si", 0.333, 0.164, 0.0004], ["Si", 0.5004, 0.5, 0.0007], ["Si", 0.6661, 0.8311, 0.0008], ["Si", 0.4961, 0.9959, 0.0001], ["Si", 0.6656, 0.3339, 0.0006], ["Si", 0.8323, 0.6631, 0.9999], ["Si", 0.8342, 0.1662, 0.0], ["C", 0.1681, 0.6665, 0.013], ["C", 0.3321, 0.9983, 0.0138], ["C", 0.1664, 0.1653, 0.0126], ["C", 0.3317, 0.4968, 0.0131], ["C", 0.5, 0.8328, 0.0137], ["C", 0.4977, 0.3317, 0.0134], ["C", 0.6678, 0.6655, 0.0138], ["C", 0.8327, 0.9987, 0.0133], ["C", 0.6653, 0.1648, 0.012], ["C", 0.8331, 0.4985, 0.0139], ["C", 0.0004, 0.8324, 0.0118], ["C", 0.9984, 0.3323, 0.0138], ["Si", 0.1671, 0.6669, 0.0532], ["Si", 0.3328, 0.9993, 0.0536], ["Si", 0.1666, 0.1664, 0.0531], ["Si", 0.3327, 0.499, 0.0533], ["Si", 0.4999, 0.8333, 0.0535], ["Si", 0.4992, 0.333, 0.0535], ["Si", 0.6671, 0.6664, 0.0536], ["Si", 0.8333, 0.9998, 0.0534], ["Si", 0.6665, 0.1662, 0.053], ["Si", 0.8332, 0.4997, 0.0535], ["Si", 0.0, 0.8331, 0.0529], ["Si", 0.9996, 0.3332, 0.0535], ["C", 0.1667, 0.5, 0.0667], ["C", 0.3333, 0.8333, 0.0667], ["C", 0.1667, 1.0, 0.0667], ["C", 0.3333, 0.3333, 0.0667], ["C", 0.5, 0.6667, 0.0667], ["C", 0.5, 0.1667, 0.0667], ["C", 0.6667, 0.5, 0.0667], ["C", 0.8333, 0.8333, 0.0667], ["C", 0.6667, 1.0, 0.0667], ["C", 0.8333, 0.3333, 0.0667], ["C", 0.0, 0.6667, 0.0667], ["C", 0.0, 0.1667, 0.0667], ["Si", 0.1667, 0.5, 0.1069], ["Si", 0.3333, 0.8333, 0.1069], ["Si", 0.1667, 1.0, 0.1069], ["Si", 0.3333, 0.3333, 0.1069], ["Si", 0.5, 0.6667, 0.1069], ["Si", 0.5, 0.1667, 0.1069], ["Si", 0.6667, 0.5, 0.1069], ["Si", 0.8333, 0.8333, 0.1069], ["Si", 0.6667, 1.0, 0.1069], ["Si", 0.8333, 0.3333, 0.1069], ["Si", 0.0, 0.6667, 0.1069], ["Si", 0.0, 0.1667, 0.1069], ["C", 0.1667, 0.6667, 0.1203], ["C", 0.3333, 0.0, 0.1203], ["C", 0.1667, 0.1667, 0.1203], ["C", 0.3333, 0.5, 0.1203], ["C", 0.5, 0.8333, 0.1203], ["C", 0.5, 0.3333, 0.1203], ["C", 0.6667, 0.6667, 0.1203], ["C", 0.8333, 0.0, 0.1203], ["C", 0.6667, 0.1667, 0.1203], ["C", 0.8333, 0.5, 0.1203], ["C", 0.0, 0.8333, 0.1203], ["C", 0.0, 0.3333, 0.1203], ["Si", 0.1667, 0.6667, 0.1604], ["Si", 0.3333, 0.0, 0.1604], ["Si", 0.1667, 0.1667, 0.1604], ["Si", 0.3333, 0.5, 0.1604], ["Si", 0.5, 0.8333, 0.1604], ["Si", 0.5, 0.3333, 0.1604], ["Si", 0.6667, 0.6667, 0.1604], ["Si", 0.8333, 0.0, 0.1604], ["Si", 0.6667, 0.1667, 0.1604], ["Si", 0.8333, 0.5, 0.1604], ["Si", 0.0, 0.8333, 0.1604], ["Si", 0.0, 0.3333, 0.1604], ["C", 1.0, 0.5, 0.1736], ["C", 0.1667, 0.8333, 0.1736], ["C", 0.0, 0.0, 0.1736], ["C", 0.1667, 0.3333, 0.1736], ["C", 0.3333, 0.6667, 0.1736], ["C", 0.3333, 0.1667, 0.1736], ["C", 0.5, 0.5, 0.1736], ["C", 0.6667, 0.8333, 0.1736], ["C", 0.5, 1.0, 0.1736], ["C", 0.6667, 0.3333, 0.1736], ["C", 0.8333, 0.6667, 0.1736], ["C", 0.8333, 0.1667, 0.1736], ["Si", 1.0, 0.5, 0.2138], ["Si", 0.1667, 0.8333, 0.2138], ["Si", 0.0, 0.0, 0.2138], ["Si", 0.1667, 0.3333, 0.2138], ["Si", 0.3333, 0.6667, 0.2138], ["Si", 0.3333, 0.1667, 0.2138], ["Si", 0.5, 0.5, 0.2138], ["Si", 0.6667, 0.8333, 0.2138], ["Si", 0.5, 1.0, 0.2138], ["Si", 0.6667, 0.3333, 0.2138], ["Si", 0.8333, 0.6667, 0.2138], ["Si", 0.8333, 0.1667, 0.2138], ["C", 0.1667, 0.6667, 0.2272], ["C", 0.3333, 0.0, 0.2272], ["C", 0.1667, 0.1667, 0.2272], ["C", 0.3333, 0.5, 0.2272], ["C", 0.5, 0.8333, 0.2272], ["C", 0.5, 0.3333, 0.2272], ["C", 0.6667, 0.6667, 0.2272], ["C", 0.8333, 0.0, 0.2272], ["C", 0.6667, 0.1667, 0.2272], ["C", 0.8333, 0.5, 0.2272], ["C", 0.0, 0.8333, 0.2272], ["C", 0.0, 0.3333, 0.2272], ["H", 0.1667, 0.6667, 0.2499], ["H", 0.3333, 0.0, 0.2499], ["H", 0.1667, 0.1667, 0.2499], ["H", 0.3333, 0.5, 0.2499], ["H", 0.5, 0.8333, 0.2499], ["H", 0.5, 0.3333, 0.2499], ["H", 0.6667, 0.6667, 0.2499], ["H", 0.8333, 0.0, 0.2499], ["H", 0.6667, 0.1667, 0.2499], ["H", 0.8333, 0.5, 0.2499], ["H", 0.0, 0.8333, 0.2499], ["H", 0.0, 0.3333, 0.2499], ["O", 0.9936, 0.0114, 0.9644], ["O", 0.6577, 0.6757, 0.7707], ["Nb", 0.2437, 0.3471, 0.9011], ["O", 0.1073, 0.3775, 0.7978], ["O", 0.1842, 0.9543, 0.845], ["O", 0.2171, 0.222, 0.7567], ["O", 0.4715, 0.9862, 0.9652], ["O", 0.933, 0.7765, 0.8807], ["Sc", 0.0, 0.6417, 0.9408], ["O", 0.7965, 0.7714, 0.6618], ["O", 0.198, 0.1835, 0.814], ["O", 0.628, 0.8319, 0.8717], ["O", 0.0595, 0.3342, 0.9076], ["O", 0.9039, 0.9938, 0.7509], ["O", 0.6726, 0.4822, 0.8661], ["O", 0.0938, 0.975, 0.6649], ["O", 0.5269, 0.0028, 0.6166], ["O", 0.4459, 0.1858, 0.8591], ["O", 0.2465, 0.4962, 0.725], ["O", 0.5052, 0.8285, 0.9181], ["O", 0.3539, 0.6654, 0.966], ["O", 0.203, 0.9296, 0.9105], ["O", 0.6574, 0.3476, 0.9663], ["Sc", 0.2882, 0.6577, 0.7524], ["Nb", 0.2439, 0.1603, 0.8502], ["O", 0.2465, 0.805, 0.6741], ["O", 0.0955, 0.684, 0.841], ["O", 0.6453, 0.462, 0.6688], ["O", 0.1404, 0.3189, 0.9654], ["O", 0.7105, 0.7837, 0.7174], ["Nb", 0.0968, 0.1569, 0.6515], ["O", 0.1206, 0.2569, 0.6871], ["O", 0.4943, 0.5586, 0.6941], ["Nb", 0.0429, 0.4977, 0.8204], ["O", 0.7109, 0.7271, 0.8316], ["O", 0.3485, 0.1881, 0.6173], ["O", 0.4371, 0.4198, 0.8117], ["O", 0.0141, 0.9853, 0.6149], ["O", 0.1461, 0.8171, 0.6167], ["Nb", 0.5049, 0.6885, 0.9405], ["O", 0.0308, 0.5231, 0.6176], ["O", 0.5174, 0.3335, 0.9146], ["O", 0.0294, 0.3857, 0.8539], ["O", 0.8102, 0.5033, 0.9184], ["O", 0.8688, 0.4358, 0.8102], ["O", 0.5719, 0.0031, 0.8446], ["Nb", 0.6021, 0.3045, 0.8812], ["O", 0.3364, 0.1474, 0.9649], ["Nb", 0.3444, 0.0127, 0.9403], ["O", 0.7099, 0.9315, 0.7927], ["O", 0.8684, 0.0811, 0.9088], ["O", 0.6686, 0.8428, 0.6168], ["O", 0.0852, 0.6422, 0.9023], ["O", 0.369, 0.953, 0.8008], ["Nb", 0.7092, 0.6404, 0.6901], ["O", 0.8322, 0.6504, 0.9648], ["O", 0.8205, 0.1844, 0.6156], ["O", 0.4893, 0.0682, 0.9098], ["O", 0.642, 0.3314, 0.6163], ["Nb", 0.9942, 0.1605, 0.9417], ["O", 0.5068, 0.5017, 0.6163], ["O", 0.168, 0.6633, 0.7905], ["O", 0.515, 0.5134, 0.9658], ["O", 0.1771, 0.8372, 0.9636], ["O", 0.4975, 0.814, 0.7484], ["Nb", 0.6903, 0.0112, 0.638], ["O", 0.0036, 0.5061, 0.9661], ["Nb", 0.9123, 0.212, 0.876], ["O", 0.8834, 0.6667, 0.7079], ["O", 0.473, 0.7237, 0.8201], ["Nb", 0.681, 0.842, 0.7523], ["Nb", 0.5056, 0.3602, 0.6393], ["O", 0.6469, 0.6458, 0.9184], ["Nb", 0.084, 0.02, 0.753], ["O", 0.7447, 0.2332, 0.8798], ["Nb", 0.2594, 0.353, 0.7879], ["Nb", 0.6592, 0.4843, 0.9393], ["Nb", 0.191, 0.8427, 0.8086], ["Nb", 0.1118, 0.7867, 0.8791], ["O", 0.222, 0.5411, 0.6653], ["O", 0.1539, 0.7031, 0.7278], ["O", 0.3437, 0.3175, 0.6631], ["Sc", 0.7221, 0.6934, 0.8762], ["O", 0.1433, 0.2912, 0.6189], ["O", 0.9064, 0.0808, 0.6539], ["O", 0.3508, 0.358, 0.8682], ["O", 0.0962, 0.1584, 0.8707], ["O", 0.132, 0.9527, 0.7214], ["Nb", 0.6761, 0.9169, 0.8317], ["Nb", 0.5517, 0.6205, 0.8061], ["O", 0.8388, 0.6785, 0.6137], ["O", 0.3255, 0.6935, 0.6162], ["Nb", 0.0957, 0.7777, 0.7002], ["O", 0.3718, 0.5447, 0.7756], ["O", 0.8494, 0.1639, 0.9652], ["Nb", 0.1801, 0.6635, 0.6424], ["O", 0.0898, 0.9057, 0.7826], ["O", 0.3309, 0.8262, 0.8741], ["O", 0.6267, 0.9981, 0.672], ["O", 0.0006, 0.6743, 0.6609], ["Nb", 0.289, 0.449, 0.6901], ["O", 0.8528, 0.0777, 0.8457], ["Nb", 0.9736, 0.8147, 0.6396], ["O", 0.1896, 0.1901, 0.9237], ["O", 0.655, 0.818, 0.9663], ["O", 0.3611, 0.5218, 0.9183], ["Nb", 0.5133, 0.9337, 0.8836]]}, "definitions": "The barrier for holes is the channel's valence edge less the insulator's, and that for electrons is the insulator's conduction edge less the channel's. By our own rule, the glass's valence edge passes over one filled level for every 20 anions, which in oxides usually puts it 0.2 to 0.7 eV under the highest, and with nitrogen can put it further. Its conduction edge passes over up to as many empty levels that are spread over fewer than ten atoms.", "run_times": ["r²SCAN and HSE06 on the channel's crystal (8 atoms): 8 s on 16 vCPUs (Intel Xeon).", "melt, quench and vibrations of the glass with PET-MAD, 6 runs (102 atoms): 826 to 1,678 s each on 4 vCPUs (AMD EPYC, Intel Xeon).", "r²SCAN relaxation of the glass in the DFT code, 6 runs (102 atoms): 285 to 1,384 s each on 16 vCPUs (AMD EPYC, Intel Xeon).", "levels of the glass in the DFT code, once with HSE06 and twice with dielectric-dependent PBE0, 6 runs (102 atoms): 397 to 755 s each on 16 vCPUs (AMD EPYC, Intel Xeon).", "melt and quench of the insulator on the channel with PET-MAD, 10 runs (275 atoms): 909 to 4,362 s each on 16 vCPUs (AMD EPYC, Intel Xeon).", "r²SCAN relaxation of the stack in the DFT code, 10 runs (371 atoms): 316 to 991 s each on 16 vCPUs (Intel Xeon)."]}